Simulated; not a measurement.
{"formula": "LuFe2O4", "space_group": "R-3m", "property": "sound speeds, the Debye temperature, and rough estimates of the thermal conductivity", "method": {"name": "Christoffel's equation for sound, starting from the crystal as relaxed in PBEsol", "program": "dft", "run_in": "PBEsol", "by_quantity": ["Debye temperature, longitudinal speed of sound, transverse speed of sound: PBEsol, from the elastic constants"], "in_general": "The elastic constants, from strained cells in the ground state's own method, give the speeds and the Debye temperature. Cahill's model gives the conductivity of a glass, and Slack's formula a rough one for the crystal, with no scattering calculated and the anharmonicity guessed from Poisson's ratio. In our test on 51 measured crystals, with r²SCAN's elastic constants, Slack's was typically off by a factor of 2.6, either way. The ground state's own program gives the stresses. Our own scripts fit the elastic constants to them, and apply the published formulas.", "caveats": ["The ground state's runs didn't search the filling of the open d or f shell, so a state of lower energy, perhaps with a gap, may have been missed."]}, "structure": {"cell": {"a": 3.386, "c": 24.87}, "sites": [["Lu", "3a", 0, 0, 0], ["Fe", "6c", 0, 0, 0.2126], ["O", "6c", 0, 0, 0.1268], ["O", "6c", 0, 0, 0.2913]], "relaxed_in": "PBEsol", "starting_structure": "a calculated one from the Materials Project"}, "values": {"longitudinal_sound_speed_of_a_polycrystal_in_km/s": 5.8, "shear_sound_speed_of_a_polycrystal_in_km/s": 2.81, "Debye_mean_of_the_sound_speeds_in_km/s": 3.15, "highest_sound_speed_in_any_direction_in_km/s": 5.97, "lowest_sound_speed_in_any_direction_in_km/s": 2.67, "acoustic_impedance_of_a_polycrystal_in_MRayl": 41.0, "Debye_temperature_from_the_elastic_constants_in_K": 413, "least_lattice_thermal_conductivity_at_300_K_by_Cahill's_model_in_W/(m_K)": 1.06, "lattice_thermal_conductivity_at_300_K_by_Slack's_formula_in_W/(m_K)": null}, "notes_on_the_results": {"notes": ["Sound, from the elastic constants by the DFT code's PBEsol: in a polycrystal 5.80 km/s lengthwise and 2.81 in shear, from a bulk modulus of 163 GPa, a shear modulus of 55.7 GPa and a density of 7.07 g/cm³. Its acoustic impedance is 41.0 MRayl.", "The three waves' speeds in km/s are 5.95, 2.94 and 2.76 along a; 5.39, 2.88 and 2.88 along c. Over all directions they range from 2.67 to 5.97.", "Debye temperature: 413 K, from a mean speed of 3.15 km/s, which is over the single crystal's directions and weights the slowest waves most.", "Cahill's model gives 1.06 W/(m K) at 300 K for the conductivity that its lattice would have as a glass, which is roughly the least that it could have.", "In PBEsol it is a metal, whose electrons carry and scatter heat, so Slack's estimate is left out."]}, "run_times": {"this_calculation": ["PBEsol relaxation in a fixed cell for the elastic constants, 9 runs (14 atoms, 1,120 k-points, spin-polarised): from 74 s (2 steps) to 6.5 min (6 steps) on 16 vCPUs (AMD EPYC), summing to 43 min."]}}